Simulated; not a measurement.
{"formula": "Sc2MgFeC", "space_group": "P4/mmm", "property": "magnetic moments under pressure", "method": {"name": "r²SCAN, from cells of slightly less and more volume with the shape and atoms relaxed, at 0 K", "program": "our DFT code", "known_error": "In our tests of r²SCAN on three strongly magnetic metals, the net moment's fall with pressure was within 12% of the measured one in two of them, but three times too small in YFe₂, and in 29 crystals whose d ln m/d ln V was 1 or more, another meta-GGA found no magnetic order in half, and typically differed by a factor of two in the rest."}, "notes": ["The remaining notes are on the crystal's structure and ground state.", "r²SCAN puts the magnetic metals Cr, Fe and Co too low in energy beside many of their compounds, so one that has been made can seem unstable, most of all where that element is among its competing phases.", "r²SCAN can give a metal moments that are too large, or that the real one lacks, and can choose the wrong order."], "values": {"log_moment_slope_with_log_volume": 1.93, "hydrostatic_bulk_modulus_GPa": 95.4}, "structure": {"cell": {"a": 4.661, "c": 3.748}, "sites": [["Sc", "2e", 0, 0.5, 0.5], ["Mg", "1a", 0, 0, 0], ["Fe", "1c", 0.5, 0.5, 0], ["C", "1d", 0.5, 0.5, 0.5]], "relaxed_in": "r²SCAN", "starting_structure": "a calculated one from the Alexandria database"}, "ground_state": {"method": "r²SCAN", "program": "our DFT code", "energy_above_hull_meV_per_atom": 96, "magnetic_order": "antiferromagnetic"}, "repeats": [{"of": "a calculation under pressure", "report": ["This is VASP's calculation of the response to pressure, in r²SCAN, after the crystal was relaxed again.", "Under pressure: with 2% less and more volume (steps of 0.02 in ln V), and the shape and atoms relaxed, in the same magnetic order, the pressure changes by +1.98 and −1.83 GPa, which is a bulk modulus of 95.3 GPa.", "The integral of the spin density's size, which is 0.54 μB per atom, changes by −3.93% when squeezed and by +3.75% when stretched, so d ln m/d ln V is 1.92.", "To allow for noise, this repeat takes a kink 1.5 times as large as a first run would. It may leave a strained cell's shape less fully relaxed."], "run_times": {"this_calculation": ["The learned potential PET-OMat, finite-difference Hessian to precondition DFT's relaxation, 4 runs (10 atoms): 1 to 8 s each on 4 vCPUs (Intel Xeon), summing to 11 s."]}}], "notes_on_the_results": {"notes": ["With 2% less and more volume (steps of 0.02 in ln V), and the shape and atoms relaxed, in the same magnetic order, the pressure changes by +1.98 and −1.83 GPa, which is a bulk modulus of 95.4 GPa. Each 1% of volume changes a by 0.34% and c by 0.31%.", "The integral of the spin density's size, which is 0.54 μB per atom, changes by −3.95% when squeezed and by +3.77% when stretched, so d ln m/d ln V is 1.93."]}, "run_times": {"this_property": ["Our DFT code, r²SCAN relaxation in a fixed cell, 5 runs (10 atoms, 576 k-points, spin-polarised, 1 step): 12 to 38 s each on 16 vCPUs, summing to 91 s."]}}